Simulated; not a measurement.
{"material": "rock-salt MgO with 2 Sr for Mg in 16 formula units, with its cations in a quasi-random order, stress-free", "wanted": "its energy against competing phases", "series": ["rock-salt MgO with 2 M for Mg in 16 formula units, with its cations in a quasi-random order, stress-free: M changes", "rock-salt MgO with n times 1 Sr for Mg, with its cations in a quasi-random order, stress-free: the share changes", "rock-salt MO with 2 Sr for M in 16 formula units, with its cations in a quasi-random order, stress-free: M changes"], "method": "Plane-wave PAW DFT in VASP 6.6.1 (a patched build, r10), at 0 K and without spin, in a neutral periodic cell, Mg₁₄Sr₂O₁₆. It has a cutoff of 600 eV, mostly the GW potentials, a correction for Pulay stress, and 16 k-points, moved a quarter of a step off Γ. Its cations' order is the one in that cell whose pair correlations are nearest to a random alloy's. The learned potential PET-MAD searched for distortions from 34 shaken starts, and PBEsol relaxed its lowest minimum. Each functional relaxed the atoms and the lattice itself, and went on downhill wherever a vibration at Γ was unstable, alone or with a strain, whose stiffness was taken from the learned potential. So only distortions with this cell's period were tried. Each other phase has its own search and relaxations, in a cell and on a k-mesh of its own. HSE06's energies are for the r²SCAN+rVV10 structures, as PBEsol's on a fine k-mesh plus the hybrid's change from it on a coarse one.", "definitions": "A formula unit is that of the undoped host, MgO, with its share of any added or missing atoms. Energies have no zero-point or thermal part, and no surfaces. A cell's framework is the bonds of the cations on Mg's sites, up to 1.3 times each one's mean length. The cell counts as its phase while it keeps most of the ideal framework's bonds, gains few others, and keeps roughly its shape, so it may be tilted, distorted, or rebuilt around a dopant. Coordinations are Hoppe's effective ones. Other compounds of these elements, which weren't tried, may lie lower.", "known_errors": ["Against measurements, where the first method is judged by marks that were set beforehand.", "Whether (Be,Mg)O films grow as rock salt or as wurtzite, in r²SCAN+rVV10, PBEsol, the LDA and HSE06: it's right in 2, 2, 2 and 2 of 2 (mark 100%). That passes.", "No energy of splitting has a check against measurements.", "In four cases, finer k-meshes moved these energies by up to 1.5 meV per formula unit (6% of that difference), and HSE06's by up to 4 meV (1% of that one).", "A doped cell is one arrangement, and not an average over them. So the arrangement, and the cell's shape, can decide the sign of a change, and of a trend with the share.", "The learned potential slightly favours polar forms. Of the first 135 cells that were searched again from another seed, two ended lower, by 1 and 4 meV per formula unit. "], "a_formula_unit_could_split_into": {"rock-salt MgO": 0.875, "rock-salt SrO": 0.125}, "its energy over the compounds into which it could split, in meV per formula unit": {"r²SCAN+rVV10": 268.7, "PBEsol": 227.2, "LDA": 241.1, "HSE06": 258.6, "methods_agree_on_the_sign": "yes"}, "each_phase_in_r²SCAN+rVV10": {"rock-salt": {"space_group": "Fmmm", "a_b_c_A": [4.348, 4.341, 4.341], "volume_per_formula_unit_A3": 20.48, "mean_bond_A_and_coordination": {"Sr": [2.347, 6.0], "Mg": [2.134, 5.8]}, "framework's_bonds": {"ideal": 96, "lost": 0, "new": 0}, "largest_shift_from_an_ideal_site_A": 0.27, "HSE06_gap_eV": 5.81}, "rock-salt MgO": {"space_group": "Fm-3m", "a_b_c_A": [4.187, 4.187, 4.187], "volume_per_formula_unit_A3": 18.35, "mean_bond_A_and_coordination": {"Mg": [2.093, 6.0]}, "framework's_bonds": {"ideal": 48, "lost": 0, "new": 0}, "largest_shift_from_an_ideal_site_A": 0.0, "HSE06_gap_eV": 6.66}, "rock-salt SrO": {"space_group": "Fm-3m", "a_b_c_A": [5.142, 5.142, 5.142], "volume_per_formula_unit_A3": 33.99, "mean_bond_A_and_coordination": {"Sr": [2.571, 6.0]}, "framework's_bonds": {"ideal": 48, "lost": 0, "new": 0}, "largest_shift_from_an_ideal_site_A": 0.0, "HSE06_gap_eV": 4.81}}, "run_times": ["a search with the learned potential PET-MAD, 3 runs (16 to 32 atoms): 26 to 75 s each on 16 vCPUs (AMD EPYC).", "PBEsol relaxation in VASP, 2 runs (32 atoms): 85 to 113 s each on 32 vCPUs (Intel Xeon).", "PBEsol forces on displaced atoms in VASP, 3 runs (32 atoms): 415 to 626 s each on 32 vCPUs (AMD EPYC).", "r²SCAN+rVV10 relaxation in VASP (32 atoms): 505 s on 32 vCPUs (AMD EPYC).", "PBEsol permittivity and Born charges by perturbation theory in VASP, 2 runs (32 atoms): 391 to 424 s each on 32 vCPUs (AMD EPYC, Intel Xeon).", "r²SCAN+rVV10 forces on displaced atoms in VASP, 3 runs (32 atoms): 395 to 598 s each on 32 vCPUs (AMD EPYC).", "r²SCAN+rVV10 relaxation under constant forces in VASP (32 atoms): 594 s on 32 vCPUs (Intel Xeon).", "r²SCAN+rVV10 levels on a fine mesh in VASP (32 atoms): 127 s on 32 vCPUs (Intel Xeon).", "PBEsol relaxation under constant forces in VASP (32 atoms): 112 s on 32 vCPUs (AMD EPYC).", "PBEsol levels on a fine mesh in VASP, 2 runs (32 atoms): 106 to 144 s each on 32 vCPUs (Intel Xeon).", "LDA relaxation in VASP (32 atoms): 163 s on 32 vCPUs (AMD EPYC).", "LDA forces on displaced atoms in VASP (32 atoms): 429 s on 32 vCPUs (AMD EPYC).", "LDA permittivity and Born charges by perturbation theory in VASP (32 atoms): 470 s on 32 vCPUs (AMD EPYC).", "LDA relaxation under constant forces in VASP (32 atoms): 71 s on 32 vCPUs (Intel Xeon).", "LDA levels on a fine mesh in VASP (32 atoms): 120 s on 32 vCPUs (AMD EPYC).", "HSE06 single point in VASP, 3 runs (16 to 32 atoms): 140 to 641 s each on 32 vCPUs (AMD EPYC, Intel Xeon).", "dielectric-dependent hybrid single point in VASP (32 atoms): 599 s on 32 vCPUs (AMD EPYC).", "PBEsol relaxation in VASP, 4 runs (16 atoms): 27 to 211 s each on 16 vCPUs (AMD EPYC, Intel Xeon).", "PBEsol forces on displaced atoms in VASP, 2 runs (16 atoms): 86 to 356 s each on 16 vCPUs (AMD EPYC).", "r²SCAN+rVV10 relaxation in VASP, 2 runs (16 atoms): 439 to 925 s each on 16 vCPUs (AMD EPYC).", "PBEsol permittivity and Born charges by perturbation theory in VASP, 2 runs (16 atoms): 111 to 752 s each on 16 vCPUs (AMD EPYC, Intel Xeon).", "r²SCAN+rVV10 forces on displaced atoms in VASP, 2 runs (16 atoms): 383 to 888 s each on 16 vCPUs (AMD EPYC).", "LDA relaxation in VASP, 2 runs (16 atoms): 36 to 299 s each on 16 vCPUs (AMD EPYC, Intel Xeon).", "LDA forces on displaced atoms in VASP, 2 runs (16 atoms): 42 to 158 s each on 16 vCPUs (AMD EPYC, Intel Xeon).", "PBEsol levels on a fine mesh in VASP, 2 runs (16 atoms): 38 to 141 s each on 16 vCPUs (Intel Xeon)."]}